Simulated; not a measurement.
{"formula": "YCmO4", "space_group": "R-3m", "property": "relaxed structure and formation energy", "method": {"name": "r²SCAN", "program": "dft", "known_error": "On compounds of Pa to Cm in our tests, with or without rVV10, it missed over 50 measured formation enthalpies by 0.07 to 0.08 eV per atom and 147 volumes by 2.2% on average."}, "notes": ["DFT took every step of the relaxation. No distortion of lower symmetry was looked for, except any that an order of spins or orbitals brings, so the crystal may be unstable against one.", "The values with spin–orbit coupling rest on a further run, with no atom moved and the spins started along c. All the others leave it out. With Pa to Cm we haven't tested the coupling's effect on the formation energy against measurement, and it can differ much between functionals and between programs.", "The hull is built from a list of measured and predicted phases of these elements, in the same method. Most of those were relaxed by a learned potential and then loosely by DFT, which in a few left the potential's cell as it was.", "In our tests the cohesive energies of 22 transition metals missed by 0.4 eV per atom on average, and a compound carries its elements' errors in proportion.", "In our tests the cohesive energies of Th to Cm missed by up to 1 eV per atom.", "The density takes Cm's mass number as 247.", "The states at the Fermi level are averaged over about 0.1 eV.", "A label such as O1 counts that element's sites, in the structure's order.", "Nearly all the compounds of Cm from which the hull is built are copies of like elements' compounds, so a missing competing phase is likelier than usual.", "A partly filled 5f shell has several states in r²SCAN, and a calculation can end in one that is up to 0.1 eV per atom above the lowest, with another gap and another ranking of the magnetic orders.", "The moments on curium are the spins alone, without the orbital moment, which opposes the spin and is usually as large or larger. The real moments on curium, and their order, may be quite different, or they may vanish.", "Curium has no stable isotope, so this crystal is radioactive.", "r²SCAN can choose the wrong magnetic order in a metal."], "caution": "Some of these results are doubtful; see the notes after them.", "structure": {"cell": {"a": 3.839, "c": 18.15}, "sites": [["Y", "3a", 0, 0, 0], ["Cm", "3b", 0, 0, 0.5], ["O", "6c", 0, 0, 0.1298], ["O", "6c", 0, 0, 0.3795]], "relaxed_in": "r²SCAN", "before_relaxation": {"source": "a guess, made by putting other elements into another crystal's structure, with its cell estimated from like compounds, by learned potentials and a fit to DFT's volumes", "space_group": "R-3m", "cell": {"a": 3.853, "c": 18.031}, "sites": [["Y", "3a", 0, 0, 0], ["Cm", "3b", 0, 0, 0.5], ["O", "6c", 0, 0, 0.1317], ["O", "6c", 0, 0, 0.381]]}}, "values": {"formation_energy_eV_per_atom": -3.061, "energy_above_hull_meV_per_atom": 67, "cohesive_energy_eV_per_atom": 6.27, "band_gap_eV": 0.0, "states_at_fermi_level_per_eV_per_atom": 0.67, "unenhanced_sommerfeld_coefficient_mJ_per_K2_per_mol_of_atoms": 1.57, "density_g_per_cm3": 8.6, "volume_Å3_per_atom": 12.87, "magnetic_order": "ferromagnetic", "kind_of_order_is_decided_in_this_method": true, "net_moment_μB_per_formula_unit": 5.0, "formation_energy_with_spin_orbit_eV_per_atom": -3.111, "band_gap_with_spin_orbit_eV": 0.0, "states_at_fermi_level_with_spin_orbit_per_eV_per_atom": 0.63, "dimensions_of_bonding": 3, "is_polar": false, "nearest_neighbours_Å": {"Cm–O": 2.19, "Y–O": 2.36}, "neighbours": {"Y": "8 O (2 at 2.36 and 6 at 2.37 Å) [YO₈ cube]", "Cm": "8 O (2 at 2.19 and 6 at 2.32 Å) [CmO₈ cube]", "O1": "3 Cm at 2.32 Å and 1 Y at 2.36 Å", "O2": "1 Cm at 2.19 Å and 3 Y at 2.37 Å"}, "shortest_distances_of_other_pairs_Å": {"Y–Cm": 3.75, "Y–Y": 3.84, "Cm–Cm": 3.84}, "lowest_mixture_of_other_formulas": [{"formula": "CmO2", "space_group": "Fm-3m", "share_of_atoms": 0.5, "formation_energy_eV_per_atom": -3.026}, {"formula": "Y2O3", "space_group": "Ia-3", "share_of_atoms": 0.417, "formation_energy_eV_per_atom": -3.871, "structure_is_from": "the Materials Project"}, {"formula": "O2", "space_group": "C2/m", "share_of_atoms": 0.083, "formation_energy_eV_per_atom": -0.028, "structure_is_from": "the Materials Project"}], "energy_above_that_mixture_meV_per_atom": 67}, "notes_on_the_results": {"notes": ["Through its 8 O, Y shares edges with 6 Y and 6 Cm. Through its 8 O, Cm shares edges with 6 Y and 6 Cm.", "The formation energy is relative to hcp Y (ferromagnetic in r²SCAN, unlike the real metal; the moments lower that metal by about 40 meV per Y atom), antiferromagnetic distorted double hcp Cm and O₂ molecules.", "Another structure of this formula, one built by analogy with a form of SmYO₄, in space group Cm, lies 17 meV per atom below the crystal. That structure has a formation energy of −3.079 eV per atom and 13.6 Å³ per atom, and is listed with 6 atoms in its primitive cell. On its own mesh of k-points, that structure's gap is 3.3 eV in r²SCAN (a full calculation may find another magnetic order, and a gap that differs by about 1 eV).", "The relaxed crystal is itself among the listed phases, one built by analogy with a form of YPuO₄.", "r²SCAN puts the filled 5f levels of curium too high and the empty ones too low, which can close a gap, and then makes its magnetic order unreliable. Such salts are usually insulators, so the real crystal may well have a gap."]}, "run_times": {"relaxation_and_ground_state": ["r²SCAN single point, 12 runs (spin-polarised): from 11 s (6 atoms, 196 k-points, light settings) to 70 s (6 atoms, 1,323 k-points) on 4 vCPUs (Intel Xeon), summing to 7.1 min.", "r²SCAN single point, 6 runs (spin-polarised): from 11 s (12 atoms, 100 k-points, light settings) to 41 s (12 atoms, 675 k-points) on 16 vCPUs (Intel Xeon), summing to 2.5 min.", "r²SCAN relaxation, 3 runs (spin-polarised): from 24 s (12 atoms, 256 k-points, 4 steps) to 82 s (24 atoms, 169 k-points, 4 steps) on 16 vCPUs (Intel Xeon), summing to 2.4 min.", "r²SCAN single point with band energies, 2 runs (6 atoms, 1,600 k-points, spin-polarised): 18 s (bands at 42 k-points) and 24 s (bands at 300 k-points) on 16 vCPUs (Intel Xeon).", "r²SCAN single point with band energies (6 atoms, 1,600 k-points, bands at 11 k-points, spin-polarised): 63 s on 4 vCPUs (Intel Xeon).", "r²SCAN single point with density of states (6 atoms, 256 k-points, 2,048-point k-mesh for the density of states, spin-polarised): 17 s on 4 vCPUs (AMD EPYC).", "r²SCAN+SOC single point with density of states (6 atoms, 256 k-points, 2,048-point k-mesh for the density of states): 54 s on 16 vCPUs (Intel Xeon).", "Together these used 2.3 vCPU-hours."]}}